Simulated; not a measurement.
{"formula": "RbBa(CO3)F", "space_group": "P-6m2", "property": "spin–orbit splittings at the band edges", "method": {"name": "r²SCAN with spin–orbit coupling", "program": "dft", "known_error": "In our tests on 11 semiconductors with no atom heavier than tellurium, r²SCAN's split-off energies were typically 5% under the measured ones (in Carrier and Wei, arXiv:cond-mat/0403409), while its gaps are usually too narrow, and its spin splittings have had only one test against measurement (Sakano et al., arXiv:1205.3005)."}, "notes": ["The bands, and so the gap, were made self-consistent with spin–orbit coupling, with no atom moved.", "Coordinates of k are in the reciprocal axes of the conventional cell.", "The remaining notes are on the crystal's structure and ground state.", "The gap in r²SCAN is typically 20 to 30% too narrow, by our tests."], "structure": {"cell": {"a": 5.526, "c": 5.052}, "sites": [["Rb", "1a", 0, 0, 0], ["Ba", "1d", "1/3", "2/3", 0.5], ["C", "1f", "2/3", "1/3", 0.5], ["O", "3k", 0.8017, 0.1983, 0.5], ["F", "1c", "1/3", "2/3", 0]], "relaxed_in": "r²SCAN", "starting_structure": "a calculated one from the Alexandria database"}, "values": {"r²SCAN_gap_without_the_coupling_eV": 4.57, "r²SCAN_gap_with_the_coupling_eV": 4.57, "valence_top_at": "near k = (0, 0, 0.42)", "conduction_bottom_at": "Γ", "valence_spin_splitting_meV": 0, "valence_spin_splitting_coefficient_α_eV_Å": "under 0.05", "conduction_spin_splitting_meV": 0, "conduction_spin_splitting_coefficient_α_eV_Å": "under 0.05"}, "ground_state": {"method": "r²SCAN", "program": "dft", "energy_above_hull_meV_per_atom": 22, "magnetic_order": "none"}, "notes_on_the_results": {"notes": ["Without the coupling, neither edge is a threefold level that lies clear of the other bands, so no split-off energy is given.", "Spins at the valence edge: the band's two branches lie within 1 meV of each other. Near A they have no splitting that is linear in k, or one with a coefficient under 0.05 eV Å.", "Spins at the conduction edge: the band's two branches lie within 1 meV of each other. Near Γ they have no splitting that is linear in k, or one with a coefficient under 0.05 eV Å."]}, "run_times": {"this_property": ["r²SCAN+SOC single point with band energies (7 atoms, 80 k-points, with a search for the band edges over many further k-points): 9 s on 16 vCPUs (Intel Xeon)."]}}